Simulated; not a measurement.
{"subject": "Segregation of Cl in place of Si to the coincidence interface of Si-terminated CoSi2(111) with bcc Ta(110)", "series": ["Guests in place of Si at the coincidence interface of Si-terminated CoSi2(111) with bcc Ta(110), in which the guest changes", "Cl in place of Si at the interfaces of CoSi2 (fluorite), in which the other material or the faces that meet changes"], "method": "Plane-wave PAW r²SCAN, at a cutoff of 510 eV, with no spin–orbit coupling, zero-point energy or entropy. The periodic cell has 184 sites and one guest for every 1.22 nm² of the interface, 9.9 Å from its images. Its size is fixed, and its second interface, whose atoms are held, is 12.5 Å away across the CoSi2. The learned potential PET-MAD proposed forms at the interface from 65 starts. r²SCAN relaxed 9 of those forms, mostly the likeliest to be lowest. The perfect crystal, in a cell of 96 sites, was searched likewise. Throughout, the perfect crystal included, the guest replaces one Si atom. It may prefer another sort of site, which isn't compared here. A guest beside a vacancy wasn't tried, and a large one may lie lower there. Nor was it tried on the sites of the Ta or inside that, where it may lie lower. Relaxations ran to 0.015 eV/Å, looser than the program's default, on 4 k-points with a Gaussian smearing of 0.25 eV. Each energy is a single point on 23 k-points, at a smearing of 0.15 eV, with a search for lower electronic states, extrapolated to no smearing. In those the program solves a few k-points and interpolates to the rest, which isn't its default, and the search's trials take a coarser mesh. The other cells' meshes are about as dense. The other methods are such single points on r²SCAN's lowest structures, scaled to their own volume of CoSi2: PBEsol (390 eV, lengths × 0.9993) and RPBE (390 eV, lengths × 1.0144). Neighbours are an element's atoms up to 1.25 times as far as its nearest. A segregation energy is a form's energy less that of the guest's lowest form in the perfect crystal, so a negative one means that the interface binds it. The perfect crystal's lowest form was also relaxed in r²SCAN in a cell of 324 sites. That changes its lowest energy by -0.10 eV in r²SCAN, and the segregation energies count from there. PBEsol and RPBE take r²SCAN's change. Whether the guest would dissolve or precipitate isn't tested.", "known_errors": "In our tests on 6 cases at interfaces, twice the area moved the lowest segregation energy by 0.04 eV on average (8% of the mean size, and at most 0.11 eV), and the change in the work of separation by 0.07 eV on average (8% of the mean size, and at most 0.18 eV). Harder searches on other potentials found a form over 0.05 eV lower, in the bulk or at the interface, in none of 20 random cases, and on the faces in 4 of 20. None of those tests had a compound wire or SiO2. ", "lab_check": "Too few measurements could be compared to pass or fail our segregation energies at interfaces. Against the only one, a loosely measured enthalpy at Al's interface with Al₂O₃, r²SCAN bound the guest too weakly, by 57% of the measured size.", "clean_interface": {"method": "r²SCAN", "surface_cells_of_wire_and_partner": [5, 8], "angle_between_their_shortest_lattice_vectors_deg": 24.7, "wire_strain_percent": 0, "partner_principal_strains_percent": [0.5, -1.5], "wire_thickness_A": 12.5, "partner_thickness_A": 9.2, "wire_atoms_in_a_full_layer": 30, "wire_atoms_added_at_the_interface": 0, "wires_outer_layers": [{"atoms": 30, "spacing_from_the_partners_first_layer_A": 2.74}], "pairs_across_the_interface": {"Co-Ta": {"shortest_A": 2.75, "within_3.55_A": {"pairs_per_nm2": 21.3, "mean_A": 3.1}}, "Si-Ta": {"shortest_A": 2.46, "within_3.37_A": {"pairs_per_nm2": 26.2, "mean_A": 2.78}}}, "a_layer_of_the_wire": "It has 3 planes, over which its values are means. The outermost plane is 2.08 Å from the partner's first layer.", "work_of_separation_J_m2": 3.91, "work_of_parting_one_layer_within_the_wire_J_m2": 3.05, "found_by": "learned potentials' searches over translations and the number of the wire's formula units, with the lowest forms relaxed in r²SCAN. The orientation and termination were chosen, and the interface was kept sharp."}, "in_the_perfect_crystal": [{"form": "in place of Si", "r²SCAN": {"site_without_the_guest": {"neighbours": "4 Co at a mean 2.30 Å and 6 Si at a mean 2.66 Å", "Voronoi_volume_A3": 13.5}, "guest_to_neighbours_A": {"Co": [2.25, 2.26, 2.26, 2.26], "Si": [2.79, 2.79, 2.79, 2.8, 2.8, 2.8]}, "guest_Voronoi_volume_A3": 14.3, "largest_move_of_the_host_A": 0.14, "guest_Bader_charge_e": -0.56}}], "at_the_interface": [{"form": "in place of Si, 1.1 Å from the plane (the roomiest site)", "such_places_per_nm2": 1.63, "r²SCAN": {"site_without_the_guest": {"neighbours": "3 Co at a mean 2.27 Å, 3 Si at a mean 2.60 Å and 2 Ta at a mean 2.66 Å", "Voronoi_volume_A3": 13.8}, "guest_off_that_site_A": 0.46, "guest_to_neighbours_A": {"Co": [2.15, 2.18, 2.19], "Ta": [2.36], "Si": [2.7, 2.72, 2.76]}, "guest_Voronoi_volume_A3": 14.4, "largest_move_of_the_host_A": 0.45, "guest_Bader_charge_e": -0.73, "segregation_energy_eV": -0.89}}, {"form": "in place of Si, 1.1 Å from the plane", "such_places_per_nm2": 1.63, "r²SCAN": {"site_without_the_guest": {"neighbours": "3 Co at a mean 2.25 Å, 2 Ta at a mean 2.65 Å and 3 Si at a mean 2.60 Å", "Voronoi_volume_A3": 13.6}, "guest_to_neighbours_A": {"Co": [2.15, 2.19, 2.22], "Ta": [2.34], "Si": [2.74, 2.75, 2.78, 3.33]}, "guest_Voronoi_volume_A3": 14.1, "largest_move_of_the_host_A": 0.19, "guest_Bader_charge_e": -0.74, "segregation_energy_eV": -0.82}}, {"form": "in place of Si, 0.4 Å from the plane", "such_places_per_nm2": 1.63, "r²SCAN": {"site_without_the_guest": {"neighbours": "3 Co at a mean 2.27 Å, 3 Si at a mean 2.55 Å and 3 Ta at a mean 2.67 Å", "Voronoi_volume_A3": 12.9}, "guest_off_that_site_A": 0.84, "guest_to_neighbours_A": {"Co": [2.2, 2.25], "Ta": [2.38, 2.4, 2.5], "Si": [2.64, 3.15, 3.22, 3.26]}, "guest_Voronoi_volume_A3": 13.8, "largest_move_of_the_host_A": 0.25, "guest_Bader_charge_e": -0.9, "segregation_energy_eV": -0.71}}, {"form": "in place of Si, 0.4 Å from the plane", "such_places_per_nm2": 1.63, "r²SCAN": {"site_without_the_guest": {"neighbours": "3 Co at a mean 2.27 Å, 3 Si at a mean 2.59 Å and 3 Ta at a mean 2.68 Å", "Voronoi_volume_A3": 13.1}, "guest_off_that_site_A": 0.77, "guest_to_neighbours_A": {"Co": [2.21, 2.25], "Ta": [2.39, 2.43, 2.48], "Si": [2.69, 3.22, 3.22, 3.24]}, "guest_Voronoi_volume_A3": 14.0, "largest_move_of_the_host_A": 0.23, "guest_Bader_charge_e": -0.89, "segregation_energy_eV": -0.67}}, {"form": "in place of Si, 1.0 Å from the plane", "such_places_per_nm2": 1.63, "r²SCAN": {"site_without_the_guest": {"neighbours": "3 Co at a mean 2.30 Å, 4 Ta at a mean 2.81 Å and 3 Si at a mean 2.65 Å", "Voronoi_volume_A3": 13.5}, "guest_off_that_site_A": 0.58, "guest_to_neighbours_A": {"Co": [2.26, 2.26], "Ta": [2.4, 2.44, 2.53], "Si": [2.75, 3.1, 3.12, 3.16]}, "guest_Voronoi_volume_A3": 14.1, "largest_move_of_the_host_A": 0.2, "guest_Bader_charge_e": -0.85, "segregation_energy_eV": -0.55}}, {"form": "in place of Si, 2.5 Å from the plane", "such_places_per_nm2": 1.63, "r²SCAN": {"site_without_the_guest": {"neighbours": "4 Co at a mean 2.36 Å and 6 Si at a mean 2.60 Å", "Voronoi_volume_A3": 13.1}, "guest_off_that_site_A": 0.82, "guest_to_neighbours_A": {"Co": [2.2, 2.23, 2.24], "Si": [2.54, 2.73, 2.84, 3.08, 3.12, 3.13, 3.17]}, "guest_Voronoi_volume_A3": 15.6, "largest_move_of_the_host_A": 1.31, "guest_Bader_charge_e": -0.61, "segregation_energy_eV": 0.22}}, {"form": "in place of Si, 2.4 Å from the plane (the tightest site)", "such_places_per_nm2": 1.63, "r²SCAN": {"site_without_the_guest": {"neighbours": "4 Co at a mean 2.26 Å and 5 Si at a mean 2.55 Å", "Voronoi_volume_A3": 12.5}, "guest_to_neighbours_A": {"Co": [2.19, 2.21, 2.32, 2.49], "Si": [2.66, 2.67, 2.74, 2.8, 2.8, 2.96]}, "guest_Voronoi_volume_A3": 14.2, "largest_move_of_the_host_A": 0.2, "guest_Bader_charge_e": -0.57, "segregation_energy_eV": 0.34}}], "lowest_form": {"segregation_energy_eV": {"r²SCAN": -0.89, "PBEsol": -0.82, "RPBE": -0.64}, "agreement": "The methods agree on the sign. In r²SCAN, PBEsol and RPBE the interface binds the guest. They span 0.25 eV, or 28% of the largest."}, "cohesion": {"method": "The cell is parted between its two materials by 13 Å of vacuum, with a dipole correction, and relaxed. The change in the work of separation is the guest's energy on the faces less that in its lowest form at the interface (Rice and Wang's measure), so a positive one strengthens it and a negative one embrittles it. This is ideal brittle parting, with no plasticity, and it matters only as far as the guest gathers there. r²SCAN relaxed 2 of the potential's forms on the faces. The two materials stay joined at the cell's second interface.", "lab_check": "This sort missed its lab check, of the sign of a guest's effect on adhesion. With the guest in the lowest form that counted on either face, r²SCAN (in some cases r²SCAN+rVV10) had the right sign in 12 of 13 cases where it lowers a measured adhesion, and in 6 of 11 where it raises one (3 of 11 before we found values on oxides' faces unsound, and stopped counting them). With the guest kept on the wire's face those were 9 of 13 and 9 of 11. Most of the measurements are loose, and a bare face can be far more reactive than a real one.", "with_the_guest_on_the_face_of_the_wire": {"form": "in place of Si, 0.8 Å beyond the outermost plane of the face of CoSi2", "r²SCAN": {"site_without_the_guest": {"neighbours": "3 Co at a mean 2.27 Å and 3 Si at a mean 2.60 Å"}, "guest_off_that_site_A": 0.78, "guest_to_neighbours_A": {"Co": [2.4, 2.41, 2.41], "Si": [3.19, 3.19, 3.21, 3.84, 3.84, 3.84, 3.85, 3.85, 3.87]}, "largest_move_of_the_host_A": 0.21, "guest_Bader_charge_e": -0.53, "change_in_work_function_eV": -0.09, "segregation_energy_eV": -3.54}, "change_in_work_of_separation_eV_per_guest": {"r²SCAN": -2.65, "PBEsol": -2.24, "RPBE": -2.62}, "at_this_coverage": {"r²SCAN": {"J_m2": -0.35, "percent_of_the_clean_work": -8.9}}, "agreement": "The methods agree on the sign. In r²SCAN, PBEsol and RPBE it lowers the work of this parting, which isn't the easiest. They span 0.41 eV, or 15% of the largest."}, "with_the_guest_on_the_face_of_the_other_material": {"form": "1.9 Å beyond the outermost plane of the face of Ta, with one Si site left empty on the other face", "r²SCAN": {"site_without_the_guest": {"neighbours": "3 Co at a mean 2.27 Å and 3 Si at a mean 2.60 Å"}, "guest_to_neighbours_A": {"Ta": [2.54, 2.54, 2.69]}, "largest_move_of_the_host_A": 0.12, "guest_Bader_charge_e": -0.73, "change_in_work_function_eV": -0.12, "segregation_energy_eV": -4.77}, "change_in_work_of_separation_eV_per_guest": {"r²SCAN": -3.88, "PBEsol": -3.33, "RPBE": -3.88}, "at_this_coverage": {"r²SCAN": {"J_m2": -0.51, "percent_of_the_clean_work": -13.0}}, "agreement": "The methods agree on the sign. In r²SCAN, PBEsol and RPBE it lowers the work of separation of the interface. They span 0.55 eV, or 14% of the largest."}, "notes_on_the_results": {"doubts": ["The clean CoSi2 parts more easily within itself, so this isn't where the joint would break, and its own atoms may also gain by staying on the other face."]}}, "structure": {"about": "The lowest form at the interface, relaxed in r²SCAN, in Å, from the guest outwards. The interface is normal to z.", "cell": [[-7.517, 6.51, 0.0], [-11.276, -6.51, 0.0], [-0.964, 0.366, 21.66]], "atoms": "Cl 0.00 0.00 0.00; Co -1.79 0.95 -0.71; Co 1.87 1.07 -0.33; Co 0.03 -2.11 -0.59; Ta 0.38 -0.13 2.32; Si 0.07 2.37 -1.30; Si 2.10 -1.14 -1.30; Si -2.06 -1.24 -1.36; Ta -2.13 1.14 2.26; Si -1.80 2.94 0.16; Si 1.91 1.08 -2.77; Si 0.03 -2.16 -2.85; Ta 0.57 2.74 2.24; Si -3.57 0.08 0.28; Si -1.83 1.08 -2.93; Si 1.86 -3.12 0.18; Si -1.77 -3.17 0.23; Ta 0.13 -2.92 2.23; Ta -2.53 -1.71 2.26; Si 3.85 -0.04 0.23; Si 1.98 3.36 0.23; Ta 2.92 -1.38 2.25; Co 1.95 -1.07 -3.52; Ta 3.20 1.56 2.18; Co 0.07 2.20 -3.54; Co -1.87 -1.11 -3.61; Si 0.06 0.00 -4.35; Co -3.88 -2.19 -0.20; Co -0.11 4.46 -0.16; Si -3.72 2.12 -1.26; Si 3.69 2.15 -1.36; Si 0.05 -4.33 -1.23; Co 3.91 -2.25 -0.30; Ta -1.04 -0.94 4.61; Ta 1.82 0.70 4.59; Ta -0.78 1.91 4.61; Ta -2.00 4.01 2.37; Si 0.00 4.38 -2.71; Si -3.76 -2.18 -2.78; Si 3.84 -2.20 -2.74; Ta 1.55 -2.16 4.60; Co -3.73 2.16 -3.52; Co 0.04 -4.36 -3.50; Ta -5.12 -0.58 2.18; Co 3.79 2.13 -3.64; Ta -4.71 2.24 2.23; Co -1.82 -5.37 -0.27; Si 1.92 -3.25 -4.27; Si -1.85 3.27 -4.29; Co -5.61 1.11 -0.25; Co 5.57 1.26 -0.37; Co 3.54 4.40 -0.95; Si -1.83 -3.28 -4.34; Si -3.70 0.02 -4.42; Ta -2.67 -4.63 2.23; Si 1.93 3.24 -4.40; Si 3.82 -0.02 -4.36; Si -3.75 -4.26 -1.21; Ta -3.63 0.28 4.59; Si -5.62 -1.04 -1.33; Si 5.65 -1.01 -1.22; Si 1.66 5.55 -1.14; Ta 0.93 5.52 2.23; Ta 3.55 4.39 2.15; Ta -1.26 -3.79 4.60; Ta 2.05 3.54 4.56; Ta 5.78 0.26 2.24; Si 0.07 2.15 -5.85; Si 1.95 -1.04 -5.83; Si -1.84 -1.08 -5.91; Si -1.83 -5.40 -2.68; Si 5.25 3.50 0.06; Si -5.59 1.10 -2.72; Ta 4.37 -0.55 4.60; Si 5.66 1.13 -2.75; Ta -3.39 3.12 4.63; Ta -3.85 -2.57 4.62; Si 3.91 4.29 -3.08; Co 1.94 5.38 -3.37; Ta -0.53 4.76 4.64; Co -3.70 -4.33 -3.48; Ta -5.21 -3.46 2.34; Co 0.07 0.00 -6.68; Co -5.53 -1.06 -3.60; Co 5.68 -1.06 -3.48; Ta 4.61 2.30 4.58; Ta 0.39 -0.12 6.91; Si -3.71 2.18 -5.80; Si 0.02 -4.31 -5.80; Ta -2.22 1.08 6.91; Si 3.81 2.16 -5.93; Si 7.44 0.24 0.24; Ta 0.64 2.73 6.91; Si -7.48 -0.20 0.07; Ta -2.43 -1.76 6.91; Ta 0.16 -2.97 6.92; Co 1.94 -3.20 -6.55; Co -1.87 3.22 -6.57; Co -1.83 -3.25 -6.67; Ta 2.96 -1.37 6.91; Co 3.82 0.00 -6.68; Co -3.71 0.05 -6.77; Si 0.08 -2.19 -7.42; Si -1.77 1.08 -7.45; Co 1.93 3.30 -6.75; Ta 3.22 1.50 6.90; Si 1.95 1.08 -7.46; Ta -6.18 1.51 4.62; Si 5.72 3.22 -4.39; Ta -7.61 0.80 2.32; Ta -6.43 -1.34 4.58; Si -3.69 -4.30 -5.81; Si 1.93 5.43 -5.72; Si 5.66 -1.05 -5.79; Si -5.56 -1.11 -5.88; Ta -1.97 3.93 6.94; Si -0.03 4.39 -7.06; Ta -5.01 -0.54 6.91; Si -3.69 -2.18 -7.47; Si 3.84 -2.17 -7.40; Ta 7.20 1.08 4.62; Si -7.48 0.01 -4.29; Si 7.59 0.02 -4.23; Ta -2.68 -4.62 6.92; Ta -4.79 2.30 6.96; Ta 3.42 4.34 6.89; Ta 0.85 5.57 6.96; Si 0.13 -0.05 -8.96; Ta 5.80 0.27 6.93; Si -5.69 1.13 -7.07; Ta -5.25 -3.39 6.91; Si -1.79 -5.42 -7.41; Ta -0.99 -0.95 9.27; Co 5.71 3.24 -6.69; Ta -0.77 1.83 9.16; Si 5.74 1.05 -7.41; Si 3.87 4.33 -7.45; Ta 1.81 0.71 9.27; Si -1.77 3.19 -8.83; Si 2.08 -3.22 -8.80; Si -3.42 -0.09 -8.99; Si -1.75 -3.32 -8.94; Ta 1.59 -2.25 9.32; Si 3.88 -0.07 -8.94; Si 2.22 3.16 -8.99; Co -7.52 -0.05 -6.57; Ta -3.67 0.33 9.30; Ta -1.30 -3.74 9.18; Co 7.61 0.05 -6.52; Co 0.18 -2.34 -9.78; Co 1.97 1.07 -9.86; Ta -9.01 -0.12 4.60; Co 0.31 4.30 -9.19; Co -1.66 1.03 -9.97; Ta 1.97 3.59 9.30; Ta 4.34 -0.49 9.18; Ta -7.61 0.68 6.93; Ta -3.83 -2.55 9.27; Ta -3.30 3.15 9.32; Ta -0.66 4.69 9.36; Si 0.13 2.41 -10.23; Si -1.68 -1.28 -10.38; Si 1.96 -1.11 -10.36; Ta 4.65 2.30 9.27; Co -5.33 1.04 -9.19; Co -3.67 -2.19 -9.86; Co 3.97 -2.19 -9.91; Si 5.77 3.20 -8.96; Si 0.47 -4.58 -10.20; Si -3.75 2.05 -10.38; Ta -6.41 -1.43 9.16; Si 3.96 1.97 -10.38; Ta -6.30 1.44 9.36; Co 5.82 0.92 -9.78; Co -1.67 -5.44 -9.91; Si -7.41 -0.07 -8.83; Co 3.98 4.28 -9.97; Si -5.50 -0.85 -10.23; Si 7.71 0.03 -8.80; Si 1.89 5.31 -10.38; Si -3.68 -4.36 -10.36; Ta 7.23 1.01 9.32; Si 6.10 -1.32 -10.20; Ta -8.94 -0.10 9.32"}, "run_times": ["relaxations with the learned potential PET-MAD, which propose the guest's sites, 3 runs (96 to 184 atoms): 51 to 1,039 s each on 16 vCPUs (AMD EPYC).", "r²SCAN relaxation, 3 runs (96 atoms): 60 to 90 s each on 8 vCPUs (AMD EPYC).", "r²SCAN single point, with a search for lower electronic states, in the DFT code, 4 runs (96 atoms): 323 to 506 s each on 8 vCPUs (AMD EPYC).", "PBEsol stresses of the perfect crystal, for its lattice, in the DFT code (3 atoms): 6 s on 16 vCPUs (AMD EPYC).", "PBEsol single point, with a search for lower electronic states, in the DFT code, 2 runs (96 atoms): 156 to 176 s each on 8 vCPUs (AMD EPYC).", "RPBE stresses of the perfect crystal, for its lattice, in the DFT code (3 atoms): 6 s on 16 vCPUs (AMD EPYC).", "RPBE single point, with a search for lower electronic states, in the DFT code, 2 runs (96 atoms): 163 to 203 s each on 8 vCPUs (AMD EPYC).", "r²SCAN relaxation, 8 runs (184 atoms): 391 to 2,281 s each on 16 vCPUs (AMD EPYC, Intel Xeon).", "r²SCAN relaxation, 9 runs (184 to 324 atoms): 14 to 30 s each on one H100.", "r²SCAN single point, with a search for lower electronic states, in the DFT code (184 atoms): 2,304 s on 16 vCPUs (AMD EPYC).", "r²SCAN single point, with a search for lower electronic states, in the DFT code, 11 runs (184 to 324 atoms): 63 to 120 s each on one H100.", "PBEsol single point, with a search for lower electronic states, in the DFT code, 3 runs (184 atoms): 32 to 45 s each on one H100.", "PBEsol single point, with a search for lower electronic states, in the DFT code, 2 runs (184 atoms): 32 to 48 s each on one H200.", "RPBE single point, with a search for lower electronic states, in the DFT code, 3 runs (184 atoms): 49 to 55 s each on one H100.", "RPBE single point, with a search for lower electronic states, in the DFT code, 2 runs (184 atoms): 38 to 48 s each on one H200.", "r²SCAN relaxation (184 atoms): 28 s on one H200.", "r²SCAN single point, with a search for lower electronic states, in the DFT code (184 atoms): 106 s on one H200."]}